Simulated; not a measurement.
{"formula": "Li4SrP2", "space_group": "R-3m", "property": "self-trapping of a carrier as a small polaron", "of": {"carrier": "electron"}, "method": {"name": "r²SCAN supercell at one k-point, searched from several distortions in PBEsol, with the carrier's self-interaction avoided by taking its energy from an orbital of the distorted, neutral cell and its forces from a run with a twentieth of it", "program": "VASP 6.6.1, with our DFT code for the permittivities", "known_error": "In 34 cases in oxides and halides, of which only three were free holes, it agreed with measurement on whether a carrier traps itself."}, "notes": ["A starting distortion around a single atom was calculated for Sr and Li, and for no other element.", "The remaining notes are on the crystal's structure and ground state.", "The gap in r²SCAN is typically 20 to 30% too narrow, by our tests."], "values": {"trapping_energy_eV": 0.0}, "structure": {"cell": {"a": 4.284, "c": 23.526}, "sites": [["Li", "6c", 0, 0, 0.1377], ["Li", "6c", 0, 0, 0.4298], ["Sr", "3a", 0, 0, 0], ["P", "6c", 0, 0, 0.2458]], "relaxed_in": "r²SCAN", "starting_structure": "a calculated one from the Materials Project"}, "ground_state": {"method": "r²SCAN", "program": "our DFT code", "energy_above_hull_meV_per_atom": 0, "magnetic_order": "none"}, "notes_on_the_results": {"notes": ["The supercell has 49 atoms, and its images lie 10.2 Å apart. In that cell, at one mean-value k-point, away from Γ, VASP relaxed four starting distortions with PBEsol, in which none bound the electron, and then the likeliest of them with r²SCAN. In r²SCAN, at that k-point, the undistorted cell's lowest empty orbital is 54% on Sr, 40% on Li and 6% on P, counting only what lies within spheres about the atoms, which would miss much of it if it is s-like.", "No self-trapped electron was found. From the likeliest starting structure it spread too far to count as localised in both functionals, even when the forces that it exerts on the atoms were artificially increased. So the trapping energy is given as 0. A large polaron, wider than the cell, isn't ruled out."]}, "run_times": {"this_property": ["Our DFT code, r²SCAN single point (7 atoms, 81 k-points): 5 s on 4 vCPUs (AMD EPYC).", "Our DFT code, r²SCAN DFPT Γ-point phonons, permittivity and Born charges with their ground state (7 atoms, 196 k-points, further k-points of its own for the field's response): 18 s on 16 vCPUs (AMD EPYC)."]}}